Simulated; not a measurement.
{"formula": "Rb2K2PuO6", "space_group": "C2/m", "property": "spin–orbit splittings at the band edges", "method": {"name": "r²SCAN with spin–orbit coupling", "program": "dft", "known_error": "In our tests on 11 semiconductors with no atom heavier than tellurium, r²SCAN's split-off energies were typically 5% under the measured ones (in Carrier and Wei, arXiv:cond-mat/0403409), while its gaps are usually too narrow, and its spin splittings have had only one test against measurement (Sakano et al., arXiv:1205.3005)."}, "notes": ["The bands, and so the gap, were made self-consistent with spin–orbit coupling, with no atom moved.", "The crystal has an inversion, which with time reversal keeps every level twofold, so no band's spins are split.", "Coordinates of k are in the reciprocal axes of the conventional cell.", "The remaining notes are on the crystal's structure and ground state.", "The ground state's two gaps alone don't show whether spin–orbit coupling has inverted the bands.", "Where empty 5f levels set the gap, that in r²SCAN can be far narrower than a hybrid functional's, and we haven't tested it against measurement.", "With spin–orbit coupling a gap in r²SCAN is usually too narrow, unless the bands are inverted, so it needn't be nearer the real one than the gap without."], "structure": {"cell": {"a": 6.743, "b": 10.646, "c": 6.637, "beta": 111.15}, "sites": [["Rb", "4g", 0, 0.1876, 0], ["K", "4h", 0, 0.3458, 0.5], ["Pu", "2c", 0, 0, 0.5], ["O", "4i", 0.1709, 0, 0.3135], ["O", "8j", 0.1832, 0.1325, 0.6801]], "relaxed_in": "r²SCAN", "starting_structure": "a calculated one from the Alexandria database"}, "values": {"r²SCAN_gap_without_the_coupling_eV": 0.81, "r²SCAN_gap_with_the_coupling_eV": 0.47, "valence_top_at": "zone-boundary point k = (0, 0, 0.5)", "conduction_bottom_at": "Γ", "valence_spin_splitting_meV": 0, "valence_spin_splitting_coefficient_α_eV_Å": 0, "conduction_spin_splitting_meV": 0, "conduction_spin_splitting_coefficient_α_eV_Å": 0}, "ground_state": {"method": "r²SCAN", "program": "dft", "energy_above_hull_meV_per_atom": 103, "magnetic_order": "none"}, "notes_on_the_results": {"notes": ["Without the coupling, neither edge is a threefold level that lies clear of the other bands, so no split-off energy is given."]}, "run_times": {"this_property": ["r²SCAN+SOC single point with band energies (11 atoms, 64 k-points, with a search for the band edges over many further k-points): 2.5 min on 16 vCPUs (Intel Xeon)."]}}